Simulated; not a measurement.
{"formula": "SrCaP2", "space_group": "P-62m", "property": "point defect", "of": {"defect": "As on P's site", "site": ["P", "2e", 0, 0, 0.194]}, "method": {"name": "r²SCAN+rVV10 supercell at one k-point, searched from several starting structures in PBEsol, corrected for its size, and set against HSE06's band edges", "program": "VASP 6.6.1, with our DFT code for the band edges and the permittivity, and pydefect 0.10.1 for the correction"}, "notes": ["Charges from +2 to −2 were calculated, in a supercell of 48 atoms whose images lie 9.8 Å apart. There, at one mean-value k-point, away from Γ, VASP relaxed 16 defect structures with PBEsol, and then, with r²SCAN+rVV10, the best at each charge that the defect held. A relaxation stops, often at its first step in the second functional, once it is predicted to gain under 4 meV more in the first or 8 meV in the second, and that gain is counted. One that runs out of steps may have up to 50 meV left. The size correction (after Kumagai and Oba) uses a static permittivity of 9.7 to 14.4 by axis. Of two sites it is on the one that is lowest at a charge of 0, by 0.05 eV in PBEsol. Its other charges were started only there, and on another site its levels may differ."], "caution": "Some of these results are doubtful; see the notes after them.", "values": {"host_band_gap_eV": 1.14, "stable_charges": [0, -1], "transition_levels": [{"charges": "0/-1", "above_valence_band_eV": 0.98, "below_conduction_band_eV": 0.16}], "formation_energy_with_fermi_level_at_valence_band_top_eV": {"0": 0.14, "-1": 1.11, "-2": 2.27}, "formation_energy_with_fermi_level_in_mid_gap_eV": 0.14, "growth_for_these_energies": {"favours_the_defect": "most", "chemical_potentials_from_elements_at_0_K_eV": {"As": -0.57, "P": -0.52}, "in_equilibrium_with": ["solid SrCaAs₂ from our own calculations"]}, "unpaired_electrons": {"0": 0, "-1": 1}, "capture_of_a_carrier": {"charge_before": -1, "captures": "hole", "zero_phonon_line_eV": 0.98, "relaxation_energy_eV": 0.56, "mean_phonon_energy_meV": 38, "huang_rhys_factor": 14.7, "classical_barrier_to_nonradiative_capture_eV": 0.08, "emission_peak_if_radiative_eV": null, "emission_width_at_300_K_eV": null}}, "structure": {"cell": {"a": 7.794, "c": 5.924}, "sites": [["Sr", "3f", 0.3618, 0, 0], ["Ca", "3g", 0.6927, 0, 0.5], ["P", "2e", 0, 0, 0.194], ["P", "4h", "1/3", "2/3", 0.3093]], "relaxed_in": "r²SCAN+rVV10", "starting_structure": "a calculated one, made by putting other elements into a structure from the Materials Project or the Crystallography Open Database and relaxing it with the learned potential PET-OMat"}, "ground_state": {"method": "r²SCAN+rVV10", "program": "our DFT code", "energy_above_hull_meV_per_atom": 0, "magnetic_order": "none"}, "notes_on_the_results": {"notes": ["Aligned by the mean electrostatic potential, HSE06's valence-band top lies 0.24 eV below r²SCAN+rVV10's, and its conduction-band bottom 0.19 eV above r²SCAN+rVV10's, whose gap is 0.71 eV with the supercell's settings. Unless it is said below, a deep level stays put while those edges move, so its depth changes by that edge's shift.", "At a charge of 0, it has 1 P at 2.37 Å, where P had 1 P at 2.30 Å. At a charge of −1, with one unpaired electron and 77% of the atoms' spin on one As and three P, it has 1 P at 2.58 Å, 3 Ca at 2.93 Å and 3 Sr at 3.07 Å, where P had 1 P at 2.30 Å, 3 Ca at 3.00 Å and 3 Sr at 3.04 Å.", "At a charge of −1 the defect can capture a hole from the valence-band top, which frees 0.98 eV. The atoms then move, by 2.1 amu^½ Å in mass-weighted distance, and give 0.56 eV to phonons, so the emission peaks at 0.42 eV. Of that relaxation, 0.10 eV is the correction for the cell's size, mostly for the ions' polarisation beyond it. The motion and its forces are only those within the cell. By the forces that set off that motion, the phonons' mean energy is 38 meV, and so the Huang–Rhys factor is 15. That makes the band 0.34 eV wide at half its height in the cold, and 0.43 eV at 300 K. The two states' parabolas cross 0.08 eV up, which is the classical barrier to capture without light. Any error in HSE06's gap passes into these energies. Stiff modes rule the phonons' mean energy, so the Huang–Rhys factor is a lower bound. By these energies so much of what the capture frees goes to phonons that it would hardly give light, so its peak and width are only for information. In our tests in GaN, this method's emission peaks were 0.15 to 0.9 eV too low.", "With the Fermi level less than 0.02 eV below the conduction-band bottom its energy is below zero, so it would form until it had pushed the Fermi level back.", "At a charge of −2, where it isn't stable, the last carriers may be the band's own, which only so small a cell holds near the defect. The level (0/−1) lies inside r²SCAN's own conduction band, and would leave the gap if it moved with that edge to HSE06's. By this method, the last electron at a charge of −1 is bound hardly more deeply, if at all, than one that traps itself in the perfect crystal, which gains at least 0.39 eV with its self-interaction avoided. So it may belong or pass to the host, and that charge may not be stable. An electron that might trap itself beside it wasn't sought. Only the nearest neighbours are listed, so longer bonds may be left out.", "The remaining notes are on the crystal's structure and ground state.", "At its size, the gap in r²SCAN+rVV10 is typically 20 to 40% too narrow, by our tests, and can be under half the real one."], "on_the_method": {"known_error": "This sort of defect wasn't checked systematically, but donors' levels deeper than 0.1 eV were 0.4 eV from measured ones on average, and anion vacancies' 0.6 eV; formation energies were 0.5 eV off for Schottky and Frenkel pairs, nearly all in halides, and a like calculation of neutral oxygen vacancies was 0.8 eV off."}}, "run_times": {"this_property": ["Our DFT code, r²SCAN single point, 2 runs (12 atoms): 8 s (36 k-points) and 18 s (175 k-points) on 4 vCPUs (AMD EPYC).", "Our DFT code, r²SCAN single point with band energies (12 atoms, 96 k-points, bands at 65 k-points): 12 s on 16 vCPUs (AMD EPYC).", "Our DFT code, r²SCAN single point with band energies, 2 runs (12 atoms, 96 k-points): 12 s (bands at 6 k-points) and 19 s (bands at 22 k-points) on 4 vCPUs (AMD EPYC).", "Our DFT code, HSE06 single point with band energies (12 atoms, 80 k-points, bands at 6 k-points): 1.9 min on 16 vCPUs (Intel Xeon).", "Our DFT code, r²SCAN single point with band energies (12 atoms, 80 k-points, bands at 4 k-points): 12 s on 4 vCPUs (Intel Xeon).", "Our DFT code, r²SCAN DFPT Γ-point phonons, permittivity and Born charges with their ground state (12 atoms, 96 k-points, further k-points of its own for the field's response): 1.7 min on 16 vCPUs (Intel Xeon).", "pydefect, finite-size charge corrections, 24 runs: 2 s each on 4 vCPUs, summing to 48 s.", "Its runs, timed or not, include those on the perfect crystal, and any on an element, but not those behind its hull of competing phases."]}}